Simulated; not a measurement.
{"formula": "Ba6Zn7F26", "space_group": "C2/m", "property": "dielectric response", "method": {"name": "r²SCAN perturbation theory, at 0 K", "program": "dft", "known_error": "In our tests against measurements, in r²SCAN, electronic permittivities of main-group and closed-shell compounds were typically 4% too high (65 crystals)."}, "notes": ["The indices and the reflectance, at normal incidence, hold well below the gap and above the vibrations, and the polarisability is by Clausius and Mossotti's relation. A single permittivity is a mean over directions, and the single index and the reflectance follow from the mean electronic permittivity. The principal indices are listed lowest first, and the birefringence is their spread.", "Tensors have x along a and y in the plane of a and b, and a Born tensor is that of the atom at its site's listed position, with a row for each direction of the field. An element's sites are numbered in the structure's order.", "The listed frequencies are harmonic, at Γ and transverse, with each degenerate set given once, and a negative one is imaginary. Stability away from Γ wasn't calculated.", "The remaining notes are on the crystal's structure and ground state.", "The gap of a halide in r²SCAN is typically 25 to 35% too narrow, by our tests."], "caution": "Some of these results are doubtful; see the notes after them.", "values": {"static_permittivity": null, "electronic_permittivity": 2.46, "ionic_permittivity": null, "refractive_index": 1.57, "principal_refractive_indices": [1.563, 1.568, 1.573], "birefringence": 0.01, "reflectance_below_the_gap": 0.049, "electronic_polarisability_Å3_per_formula_unit": 42.9, "static_permittivity_tensor": null, "electronic_permittivity_tensor": [[2.45, 0, -0.01], [0, 2.47, 0], [-0.01, 0, 2.45]], "born_charges_e": [{"site": "Ba1", "mean": 2.67, "tensor": [[2.71, 0, -0.07], [0, 2.61, 0], [-0.03, 0, 2.7]]}, {"site": "Ba2", "mean": 2.68, "tensor": [[2.68, 0, 0.08], [0, 2.71, 0], [0.07, 0, 2.64]]}, {"site": "Ba3", "mean": 2.63, "tensor": [[2.62, 0, -0.12], [0, 2.63, 0], [-0.11, 0, 2.65]]}, {"site": "Zn1", "mean": 2.26, "tensor": [[2.22, 0, 0.05], [0, 2.38, 0], [0.07, 0, 2.19]]}, {"site": "Zn2", "mean": 2.24, "tensor": [[2.13, 0, -0.15], [0, 2.35, 0], [-0.18, 0, 2.25]]}, {"site": "Zn3", "mean": 2.29, "tensor": [[2.3, 0, 0.02], [0, 2.29, 0], [0, 0, 2.28]]}, {"site": "Zn4", "mean": 2.21, "tensor": [[2.16, 0, 0.02], [0, 2.29, 0], [-0.01, 0, 2.19]]}, {"site": "F1", "mean": -1.15, "tensor": [[-1.21, 0, 0.01], [0, -1.22, 0], [0.02, 0, -1.02]]}, {"site": "F2", "mean": -1.24, "tensor": [[-1.26, 0, -0.23], [0, -1.15, 0], [-0.23, 0, -1.31]]}, {"site": "F3", "mean": -1.2, "tensor": [[-1.25, 0, -0.19], [0, -1.18, 0], [-0.18, 0, -1.19]]}, {"site": "F4", "mean": -1.18, "tensor": [[-1.34, 0, 0.01], [0, -1.12, 0], [0, 0, -1.07]]}, {"site": "F5", "mean": -1.18, "tensor": [[-1.29, 0, -0.43], [0, -1.18, 0], [-0.42, 0, -1.06]]}, {"site": "F6", "mean": -1.21, "tensor": [[-1.12, 0.12, 0.18], [0.09, -1.14, -0.11], [0.18, -0.13, -1.37]]}, {"site": "F7", "mean": -1.24, "tensor": [[-1.18, -0.22, 0.13], [-0.22, -1.35, 0.17], [0.12, 0.16, -1.19]]}, {"site": "F8", "mean": -1.26, "tensor": [[-1.1, 0.03, 0.04], [0.04, -1.31, -0.2], [0.04, -0.19, -1.36]]}, {"site": "F9", "mean": -1.26, "tensor": [[-1.29, -0.09, 0.17], [-0.1, -1.32, 0.13], [0.17, 0.12, -1.16]]}], "infrared_active_frequencies_cm-1": [41, 58, 61, 63, 70, 77, 78, 87, 98, 104, 113, 117, 121, 127, 132, 141, 144, 148, 149, 162, 163, 168, 177, 177, 183, 186, 193, 198, 204, 206, 216, 222, 224, 236, 240, 254, 258, 263, 269, 277, 287, 305, 312, 318, 327, 333, 336, 372, 373, 385, 390, 396, 413, 441, 444, 477, 485], "permittivity_that_each_adds": null, "other_optical_frequencies_cm-1": [-41, 40, 57, 59, 71, 73, 81, 87, 92, 98, 102, 102, 110, 116, 122, 134, 141, 141, 148, 153, 154, 157, 160, 167, 178, 186, 193, 198, 204, 212, 215, 216, 230, 233, 236, 237, 251, 252, 255, 280, 285, 285, 297, 299, 307, 323, 356, 369, 382, 392, 404, 405, 419, 457, 465, 483, 495], "highest_polar_longitudinal_frequency_cm-1": 489}, "structure": {"cell": {"a": 19.324, "b": 5.913, "c": 12.292, "beta": 128.49}, "sites": [["Ba", "4i", 0.1415, 0, 0.4029], ["Ba", "4i", 0.1582, 0, 0.8991], ["Ba", "4i", 0.3542, 0, 0.8469], ["Zn", "2a", 0, 0, 0], ["Zn", "4h", 0, 0.2436, 0.5], ["Zn", "4i", 0.278, 0, 0.2896], ["Zn", "4i", 0.4842, 0, 0.2199], ["F", "4i", 0.0921, 0, 0.5773], ["F", "4i", 0.1276, 0, 0.1588], ["F", "4i", 0.3553, 0, 0.08], ["F", "4i", 0.388, 0, 0.6704], ["F", "4i", 0.4109, 0, 0.4222], ["F", "8j", 0.0131, 0.2332, 0.6767], ["F", "8j", 0.0203, 0.2496, 0.9087], ["F", "8j", 0.2429, 0.2625, 0.6184], ["F", "8j", 0.2453, 0.2695, 0.8491]], "relaxed_in": "r²SCAN", "starting_structure": "a measured one from the Crystallography Open Database"}, "ground_state": {"method": "r²SCAN", "program": "dft", "energy_above_hull_meV_per_atom": 0, "magnetic_order": "none"}, "notes_on_the_results": {"notes": ["The static permittivity is too unsure to count as a result. A vibration at Γ is imaginary, at 41i cm⁻¹, so in r²SCAN the crystal would distort, unless zero-point motion or heat holds it. The ions' response holds only at a minimum. Moving the atoms along the vibration at 41i cm⁻¹ would lower the space group to P-1. As calculated, the static permittivity would be 18.3 along b, and from 9.88 to 13.2 in the plane of a and c, with a mean of 13.8.", "The lowest optical vibration's kinetic energy is 90% F, and the highest one's 100% F.", "By site, the lowest vibration's kinetic energy is 68% F7 and 11% F4.", "The structure's symmetry forbids piezoelectricity."]}, "run_times": {"this_property": ["r²SCAN DFPT Γ-point phonons, permittivity and Born charges with their ground state (39 atoms, 24 k-points, further k-points of its own for the field's response): 2.6 min on 16 vCPUs (Intel Xeon)."]}}